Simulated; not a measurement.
{"formula": "Ba3Sc2O7", "space_group": "I4/mmm", "property": "band gap", "method": {"name": "HSE06, without phonons or spin–orbit coupling", "program": "dft", "known_error": "In our tests HSE06 and r²SCAN disagreed on which magnets are half-metals, as on Co₂MnSi and Co₂FeSi, and we have no test of one spin's gap against measurement."}, "notes": ["HSE06 exaggerates a metal's splitting of the spins, and can make a half-metal of one that really has no such gap, or no moments.", "The calculation keeps the crystal's symmetry, so it could miss a gap that needs orbitals or charges to order, or atoms to pair.", "The remaining notes are on the crystal's structure and ground state.", "Without a U, r²SCAN can turn an insulating oxide or halide with moments into a metal.", "r²SCAN can give a metal moments that are too large, or that the real one lacks, and can choose the wrong order."], "caution": "The crystal's structure or ground state is in some doubt; see the notes after the results.", "values": {"band_gap_eV": 0.0, "gap_of_one_spin_eV": 5.85}, "structure": {"cell": {"a": 4.179, "c": 21.649}, "sites": [["Ba", "2a", 0, 0, 0], ["Ba", "4e", 0, 0, 0.1832], ["Sc", "4e", 0, 0, 0.4031], ["O", "2b", 0, 0, 0.5], ["O", "4e", 0, 0, 0.3058], ["O", "8g", 0, 0.5, 0.096]], "relaxed_in": "r²SCAN", "starting_structure": "a calculated one from the Alexandria database"}, "ground_state": {"method": "r²SCAN", "program": "dft", "energy_above_hull_meV_per_atom": 81, "band_gap_eV": 0.0, "magnetic_order": "ferromagnetic", "kind_of_order_is_decided_in_this_method": false}, "notes_on_the_results": {"notes": ["It is a half-metal in HSE06: the majority spin has a gap of 5.85 eV, with the Fermi level about 0.7 eV above the gap's lower edge.", "In r²SCAN it is a half-metal too.", "The remaining notes are on the crystal's structure and ground state.", "The magnetic order is undecided, since the lowest states are too close to rank with confidence."]}, "run_times": {"this_property": ["HSE06 single point with band energies (12 atoms, 147 k-points, bands at 11 k-points, spin-polarised): 8.7 min on 16 vCPUs (AMD EPYC)."]}}